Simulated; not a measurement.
{"formula": "La9YMg2", "space_group": "P4/mmm", "property": "electric field gradients and quadrupole couplings", "method": {"name": "r²SCAN", "program": "dft", "known_error": "These runs use the DFT code's usual PAW data, as the ground state did."}, "notes": ["The gradients are for atoms at rest. Vzz is the tensor's principal value of largest size. A coupling is the size of eQVzz/h, for the isotope's tabulated quadrupole moment Q (Stone, IAEA, INDC(NDS)-0833, 2021). A site's number counts its element's sites in the structure's order.", "The gradients are those of the magnetic state, whose order, uneven filling of the orbitals or slight distortion can give a site a gradient or an asymmetry that the structure's symmetry forbids. Where it makes a site's atoms differ, the largest is given. An NQR line leaves out the hyperfine field of that order, which would split it.", "The remaining notes are on the crystal's structure and ground state.", "r²SCAN can give a metal moments that are too large, or that the real one lacks, and can choose the wrong order."], "caution": "Some of these results are doubtful; see the notes after them.", "structure": {"cell": {"a": 5.202, "c": 15.523}, "sites": [["La", "1a", 0, 0, 0], ["La", "2e", 0, 0.5, 0.5], ["La", "2g", 0, 0, 0.3372], ["La", "4i", 0, 0.5, 0.1697], ["Y", "1c", 0.5, 0.5, 0], ["Mg", "2h", 0.5, 0.5, 0.336]], "relaxed_in": "r²SCAN", "starting_structure": "a calculated one from the Alexandria database"}, "values": {"sites": {"La1": {"Vzz_1e21_V_per_m2": 5.59, "asymmetry": 0.0, "Vzz_axis": "along c", "isotope": "139La", "quadrupole_coupling_size_MHz": 27.8, "highest_NQR_line_MHz": 5.96}, "La2": {"Vzz_1e21_V_per_m2": 10.3, "asymmetry": 0.24, "Vzz_axis": "at right angles to c", "isotope": "139La", "quadrupole_coupling_size_MHz": 51.1, "highest_NQR_line_MHz": 10.9}, "La3": {"Vzz_1e21_V_per_m2": 8.4, "asymmetry": 0.0, "Vzz_axis": "along c", "isotope": "139La", "quadrupole_coupling_size_MHz": 41.9, "highest_NQR_line_MHz": 8.97}, "La4": {"Vzz_1e21_V_per_m2": 5.81, "asymmetry": 0.09, "Vzz_axis": "at right angles to c", "isotope": "139La", "quadrupole_coupling_size_MHz": 28.9, "highest_NQR_line_MHz": 6.19}, "Y": {"Vzz_1e21_V_per_m2": 0.6, "asymmetry": 0.0}, "Mg": {"Vzz_1e21_V_per_m2": 0.2, "asymmetry": 0.0, "isotope": "25Mg", "quadrupole_coupling_size_MHz": 0.948, "highest_NQR_line_MHz": 0.284}}}, "ground_state": {"method": "r²SCAN", "program": "dft", "energy_above_hull_meV_per_atom": null, "magnetic_order": "antiferromagnetic"}, "notes_on_the_results": {"notes": ["At Y and Mg, a coarser mesh of k-points may change the gradient by up to a quarter, or by 0.04 × 10²¹ V/m² where it is small.", "The remaining notes are on the crystal's structure and ground state.", "We don't give the energy above the hull, which is in doubt."]}, "run_times": {"this_property": ["r²SCAN single point with electric field gradients (24 atoms, 242 k-points, spin-polarised): 6.6 min on 16 vCPUs (Intel Xeon).", "r²SCAN single point with electric field gradients on a coarser k-mesh as a check (24 atoms, 100 k-points, spin-polarised): 20 min on 4 vCPUs (Intel Xeon).", "Together these used 3.1 vCPU-hours."]}}